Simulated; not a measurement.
{"formula": "YHgTc2O8", "space_group": "P-3m1", "property": "Bader charges", "method": {"name": "r²SCAN+rVV10, with Bader's analysis of the density", "program": "our DFT code", "known_error": "In our tests on over 100 crystals, our DFT code's and VASP's mean charges of an element differed by 0.01 e in the median, and by about 0.3 e at most, in perchlorates, where our DFT code's match a calculation with all the electrons."}, "notes": ["Sites are numbered by element in the order of the structure's list, and are given only where an element's atoms differ by 0.05 e or more.", "A Bader charge is not an oxidation state: in a salt it's usually smaller, and in an alloy it also counts how the atoms share the space.", "Our own script averages the atoms' charges, and gives any maximum of the density on a bond between two like atoms of a non-metal or metalloid to those atoms.", "Electrons between the atoms, as in an electride, count as an atom's unless the density has a maximum there.", "The values leave out spin–orbit coupling.", "The remaining notes are on the crystal's structure and ground state.", "Without a U, r²SCAN+rVV10 can turn an insulating oxide or halide with moments into a metal.", "r²SCAN+rVV10 can give a metal moments that are too large, or that the real one lacks, and can choose the wrong order."], "caution": "The crystal's structure or ground state is in some doubt; see the notes after the results.", "structure": {"cell": {"a": 6.117, "c": 7.283}, "sites": [["Y", "1a", 0, 0, 0], ["Hg", "1b", 0, 0, 0.5], ["Tc", "2d", "1/3", "2/3", 0.2473], ["O", "2d", "1/3", "2/3", 0.4797], ["O", "6i", 0.1783, 0.8217, 0.1646]], "relaxed_in": "r²SCAN+rVV10", "starting_structure": "a calculated one from the Alexandria database"}, "values": {"mean_charges_e": {"Y": 2.32, "Hg": 0.15, "Tc": 2.54, "O": -0.94}, "charges_of_unlike_sites_e": {"O1": -0.77, "O2": -1.0}, "mean_basin_volumes_Å3": {"Y": 12.7, "Hg": 35.4, "Tc": 12.0, "O": 18.7}}, "ground_state": {"method": "r²SCAN+rVV10", "program": "our DFT code", "energy_above_hull_meV_per_atom": 125, "magnetic_order": "ferromagnetic"}, "notes_on_the_results": {"notes": ["The basins leave out 6% of the cell, where the density is under 0.001 electrons per bohr³.", "The remaining notes are on the crystal's structure and ground state.", "The crystal's strongest bonds, judged by their lengths, formed layers before its relaxation, and now form a three-dimensional network.", "The Tc ions lie on a symmetry axis and, by a rough count from the net moment, may have their d level partly filled. Uniform strains that split it led to no clearly lower state, but no run started from a Jahn–Teller distortion that alternates from ion to ion. So r²SCAN+rVV10 could have missed a gap that needs such a distortion, or an order of the orbitals or charges.", "The ground state's Fermi level lies about 0.4 eV above a gap of about 1.2 eV, with 1 electron between them for every 12 atoms."]}, "run_times": {"this_property": ["Our DFT code, r²SCAN+rVV10 single point with Bader charges (12 atoms, 448 k-points, spin-polarised): 39 s on 16 vCPUs (Intel Xeon)."]}}